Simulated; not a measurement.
{"formula": "Sr3ZnNb2O9", "space_group": "P-3m1", "property": "Bader charges", "method": {"name": "r²SCAN, with Bader's analysis of the density", "program": "our DFT code", "known_error": "In our tests on over 100 crystals, our DFT code's and VASP's mean charges of an element differed by 0.01 e in the median, and by about 0.3 e at most, in perchlorates, where our DFT code's match a calculation with all the electrons."}, "notes": ["Sites are numbered by element in the order of the structure's list, and are given only where an element's atoms differ by 0.05 e or more.", "A Bader charge is not an oxidation state: in a salt it's usually smaller, and in an alloy it also counts how the atoms share the space.", "Our own script averages the atoms' charges, and gives any maximum of the density on a bond between two like atoms of a non-metal or metalloid to those atoms.", "The remaining notes are on the crystal's structure and ground state.", "In a wide-gap oxide of Ti, V, Nb, Ta, Mo or W, the gap in r²SCAN is typically 0 to 15% below the measured edge of absorption, by our tests."], "values": {"mean_charges_e": {"Sr": 1.65, "Zn": 1.41, "Nb": 2.83, "O": -1.34}, "charges_of_unlike_sites_e": {"O1": -1.38, "O2": -1.31}, "mean_basin_volumes_Å3": {"Sr": 16.5, "Zn": 8.1, "Nb": 8.6, "O": 13.3}}, "structure": {"cell": {"a": 5.671, "c": 6.971}, "sites": [["Sr", "1a", 0, 0, 0], ["Sr", "2d", "1/3", "2/3", 0.3349], ["Zn", "1b", 0, 0, 0.5], ["Nb", "2d", "1/3", "2/3", 0.8208], ["O", "3e", 0.5, 0, 0], ["O", "6i", 0.1697, 0.8303, 0.6733]], "relaxed_in": "r²SCAN", "starting_structure": "a calculated one from the Materials Project"}, "ground_state": {"method": "r²SCAN", "program": "our DFT code", "energy_above_hull_meV_per_atom": 0, "magnetic_order": "none"}, "run_times": {"this_property": ["Our DFT code, r²SCAN single point with Bader charges (15 atoms, 243 k-points): 18 s on 4 vCPUs (AMD EPYC)."]}}